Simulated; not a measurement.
{"formula": "Cs2Cd2Te2S", "space_group": "C2/m", "property": "spin–orbit splittings at the band edges", "method": {"name": "r²SCAN with spin–orbit coupling", "program": "dft", "known_error": "In our tests on 11 semiconductors with no atom heavier than tellurium, r²SCAN's split-off energies were typically 5% under the measured ones (in Carrier and Wei, arXiv:cond-mat/0403409), while its gaps are usually too narrow, and its spin splittings have had only one test against measurement (Sakano et al., arXiv:1205.3005)."}, "notes": ["The bands, and so the gap, were made self-consistent with spin–orbit coupling, with no atom moved.", "The crystal has an inversion, which with time reversal keeps every level twofold, so no band's spins are split.", "Coordinates of k are in the reciprocal axes of the conventional cell.", "The remaining notes are on the crystal's structure and ground state.", "The gap in r²SCAN+rVV10 is typically 20 to 30% too narrow, by our tests.", "With spin–orbit coupling a gap in r²SCAN+rVV10 is usually too narrow, so it needn't be nearer the real one than the gap without."], "structure": {"cell": {"a": 14.638, "b": 4.642, "c": 8.9, "beta": 121.45}, "sites": [["Cs", "4i", 0.4448, 0, 0.6827], ["Cd", "4i", 0.188, 0, 0.0717], ["Te", "4i", 0.1898, 0, 0.7424], ["S", "2a", 0, 0, 0]], "relaxed_in": "r²SCAN+rVV10", "starting_structure": "a calculated one from the Alexandria database"}, "values": {"r²SCAN_gap_without_the_coupling_eV": 2.06, "r²SCAN_gap_with_the_coupling_eV": 1.93, "valence_top_at": "Γ", "conduction_bottom_at": "zone-boundary point k = (1, 0, 0)", "valence_split_off_energy_eV": 0.51, "valence_spin_splitting_meV": 0, "valence_spin_splitting_coefficient_α_eV_Å": 0, "conduction_spin_splitting_meV": 0, "conduction_spin_splitting_coefficient_α_eV_Å": 0}, "ground_state": {"method": "r²SCAN+rVV10", "program": "dft", "energy_above_hull_meV_per_atom": 8, "magnetic_order": "none"}, "notes_on_the_results": {"notes": ["Without the coupling, the valence edge at Γ has three levels within 191 meV. With it, the second pair of levels there lies 135 meV lower than the first, and the third 593 meV lower. That fits one threefold level which the crystal field has split, with a split-off energy of 507 meV, though the levels' orbitals weren't examined.", "Without the coupling, the conduction edge isn't a threefold level that lies clear of the other bands, so it gets no split-off energy."]}, "run_times": {"this_property": ["r²SCAN single point, 2 runs (7 atoms): 7 s (45 k-points) and 15 s (189 k-points) on 4 vCPUs (AMD EPYC).", "r²SCAN single point with band energies, 4 runs (7 atoms, 45 k-points): from 8 s (bands at 10 k-points) to 19 s (bands at 101 k-points) on 4 vCPUs (AMD EPYC), summing to 47 s.", "r²SCAN+SOC single point with band energies (7 atoms, 45 k-points, with a search for the band edges over many further k-points): 13 s on 16 vCPUs (AMD EPYC).", "Together these used 8.1 vCPU-minutes."]}}